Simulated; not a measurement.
{"formula": "BaMgGe2", "space_group": "Pnma", "property": "electric field gradients and quadrupole couplings", "method": {"name": "r²SCAN", "program": "dft", "known_error": "In our tests on 74 crystals, 83 quadrupole couplings of various elements lay typically 10% from the measured ones, and within 25% four times in five, though small ones can be far off."}, "notes": ["The gradients are for atoms at rest. Vzz is the tensor's principal value of largest size. A coupling is the size of eQVzz/h, for the isotope's tabulated quadrupole moment Q (Stone, IAEA, INDC(NDS)-0833, 2021). A site's number counts its element's sites in the structure's order."], "caution": "Some of these results are doubtful; see the notes after them.", "values": {"sites": {"Ba": {"Vzz_1e21_V_per_m2": 4.66, "asymmetry": 0.6, "isotope": "137Ba", "quadrupole_coupling_size_MHz": 26.6, "highest_NQR_line_MHz": 14.1}, "Mg": {"Vzz_1e21_V_per_m2": -0.93, "asymmetry": 0.45, "Vzz_axis": "towards a neighbouring Ge", "isotope": "25Mg", "quadrupole_coupling_size_MHz": 4.48, "highest_NQR_line_MHz": 1.3}, "Ge1": {"Vzz_1e21_V_per_m2": -13.4, "asymmetry": 0.82, "isotope": "73Ge", "quadrupole_coupling_size_MHz": 63.5, "highest_NQR_line_MHz": 9.99}, "Ge2": {"Vzz_1e21_V_per_m2": 8.77, "asymmetry": 0.96, "isotope": "73Ge", "quadrupole_coupling_size_MHz": 41.5, "highest_NQR_line_MHz": 6.38}}}, "structure": {"cell": {"a": 8.381, "b": 4.243, "c": 11.646}, "sites": [["Ba", "4c", 0.1179, 0.25, 0.1271], ["Mg", "4c", 0.0166, 0.25, 0.6231], ["Ge", "4c", 0.1908, 0.25, 0.8261], ["Ge", "4c", 0.1963, 0.25, 0.4266]], "relaxed_in": "r²SCAN", "starting_structure": "a calculated one from the Alexandria database"}, "ground_state": {"method": "r²SCAN", "program": "dft", "energy_above_hull_meV_per_atom": 49, "magnetic_order": "none"}, "notes_on_the_results": {"notes": ["At Ba, Ge1 and Ge2, a coarser mesh of k-points may change the gradient by up to a quarter, or by 0.04 × 10²¹ V/m² where it is small.", "Where the asymmetry is near 1, Vzz's sign and axis say little."]}, "run_times": {"this_property": ["r²SCAN single point with electric field gradients, 2 runs (16 atoms): 15 s (216 k-points) and 22 s (440 k-points) on 16 vCPUs (AMD EPYC)."]}}